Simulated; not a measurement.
{"formula": "BiSbTeSe2", "space_group": "R3m", "property": "one free layer's structure and bands, and the energy to peel it off the crystal", "method": {"name": "r²SCAN+rVV10", "program": "dft", "known_error": "In our tests its exfoliation energies lay within the wide scatter of measurements for three crystals and 35% under the one measurement for a fourth, the gaps of 11 monolayers were on average a fifth narrower than tunnelling spectra give on a substrate (which itself narrows them), and the ionisation energies of three dichalcogenides were within 0.15 eV of the usual values on a substrate, so that with the narrow gaps their affinities came out 0.4 to 0.6 eV too large, while wide-gap BN's ionisation energy was 1.5 eV too small."}, "notes": ["A layer's two faces differ, and the crystal's layers all point one way, so the free layer's energy includes that of the field across it, which the crystal lacks.", "The layer is polar, so its ionisation energies and affinities are for its lower face and then its upper one, by the heights in its structure.", "The shortest contact between the crystal's layers is Te–Se.", "The layer was relaxed with about 14 Å of vacuum between its images, keeping its symmetry, and wasn't tested for distortions or unstable vibrations. Its cell is converged to about 0.3% by its stress, with any steps made between relaxations in fixed cells.", "The space group and the ground state are the bulk crystal's, as are the sizes of the errors in the later notes, though their warnings about the method hold for the layer too.", "The remaining notes are on the crystal's structure and ground state.", "Without spin–orbit coupling, the gap in r²SCAN+rVV10 of a compound of Pb, Bi or Po can be far wider than the real one, as it is in PbTe and Bi₂Te₃.", "With spin–orbit coupling a gap in r²SCAN+rVV10 is usually too narrow, so it needn't be nearer the real one than the gap without."], "caution": "Some of these results are doubtful; see the notes after them.", "structure": {"free_layer": {"layer_group_in_its_standard_setting": "p3m1", "cell": {"a": 4.158, "b": 4.158, "gamma": 120.0}, "columns": ["element", "x", "y", "height_Å"], "atoms": [["Bi", 0.0, 0.0, 1.976], ["Sb", 0.3333, 0.6667, -1.769], ["Te", 0.0, 0.0, -3.515], ["Se", 0.6667, 0.3333, 0.044], ["Se", 0.3333, 0.6667, 3.515]], "relaxed_in": "r²SCAN+rVV10"}, "bulk_crystal": {"cell": {"a": 4.174, "c": 29.811}, "sites": [["Bi", "3a", 0, 0, 0], ["Sb", "3a", 0, 0, 0.2084], ["Te", "3a", 0, 0, 0.817], ["Se", "3a", 0, 0, 0.3854], ["Se", "3a", 0, 0, 0.6035]], "relaxed_in": "r²SCAN+rVV10", "starting_structure": "a calculated one, made by putting other elements into a structure from the Materials Project or the Crystallography Open Database and relaxing it with the learned potential PET-OMat"}}, "values": {"exfoliation_energy_meV_per_Å2": 20.5, "exfoliation_energy_meV_per_atom": 62, "layer_band_gap_eV": 1.06, "layer_gap_is_direct": false, "layer_least_direct_gap_eV": 1.33, "layer_valence_top_at": "a point 0.3 of the way from Γ to K", "layer_conduction_bottom_at": "Γ", "layer_ionisation_energy_eV": [5.29, 5.93], "layer_electron_affinity_eV": [4.23, 4.87], "layer_step_in_vacuum_level_eV": 0.64, "layer_magnetic_order": "none", "layer_thickness_between_outermost_nuclei_Å": 7.03, "layer_strain_when_freed_percent": -0.4, "layer_spacing_in_the_crystal_Å": 9.94, "shortest_contact_between_layers_Å": 3.79}, "ground_state": {"method": "r²SCAN+rVV10", "program": "dft", "energy_above_hull_meV_per_atom": 0, "magnetic_order": "none"}, "notes_on_the_results": {"notes": ["Where the edges lie is less sure than the gap, since other valleys may come close.", "The layer's gap in HSE06 isn't given, since that is set up only for a layer with a gap of its own whose two faces' vacuum levels differ by under 0.5 eV.", "In the DFT code's r²SCAN+rVV10, with no dipole correction, the layer's gap is 0.53 eV with spin–orbit coupling and 1.06 eV without. The gaps alone don't show whether it has inverted the bands. Without the dipole correction, the field of the layer's images can move both these results, so neither can be set against the 1.06 eV that it has with that correction.", "The gap with spin–orbit coupling isn't given as a value, since its run lacks a dipole correction.", "The layer's values leave out spin–orbit coupling, which can narrow a gap by up to about 1 eV, and move its edges, where they have Bi, Sb or Te states."]}, "run_times": {"this_property": ["r²SCAN+rVV10 single point, 8 runs (5 atoms): from 9 s (36 k-points, cell with vacuum) to 23 s (256 k-points) on 4 vCPUs (AMD EPYC), summing to 1.9 min.", "r²SCAN+rVV10 relaxation in a fixed cell, 3 runs (5 atoms, 64 k-points, cell with vacuum): from 15 s to 20 s (both of those: 5 steps) on 4 vCPUs (AMD EPYC), summing to 53 s.", "r²SCAN+rVV10 single point with band energies, 6 runs (5 atoms, 36 k-points, cell with vacuum): from 15 s (bands at 30 k-points) to 27 s (bands at 56 k-points) on 4 vCPUs (AMD EPYC), summing to 2.1 min.", "r²SCAN+rVV10+SOC single point with band energies, 2 runs (5 atoms, 25 k-points, cell with vacuum): 12 s (bands at 12 k-points) and 12 s (with a search for the band edges over many further k-points) on 16 vCPUs (AMD EPYC).", "Together these used 26 vCPU-minutes."]}}